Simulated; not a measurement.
{"what": "The least recoil energy that knocks AlCl₂ off a surface, as in sputtering and in the ion step of plasma atomic layer etching", "surface": "bare Al(100), then modified (added Cl: 24 in the cell, or 18.9 per nm²)", "kick": "It's given to the group AlCl₂, led by its Al, along the outward normal. All its atoms get the same velocity, whereas a real collision usually hits one. Of a recoil of the Al alone, only 28% would be the motion of the group as a whole, so its threshold could be quite different.", "series": "Other records change the material, its ending, the modifier, its coverage, the kicked atoms or the angle.", "method": "Born–Oppenheimer molecular dynamics in plane-wave PAW DFT, with r²SCAN in VASP, a cutoff of 400 eV and no dipole correction. It has a shifted 2×2 mesh, Gaussian smearing of 0.2 eV, whose free energy it follows, and the PAW files Al and Cl.", "search": "The kicked atoms are given one common velocity, and the rest start still, at 0 K. Velocity Verlet moves them on VASP's forces, with no thermostat and a time step that keeps each move under about 0.1 Å. As bonds stretch, the electrons are solved again from spin-polarised starts, and a lower state is taken. A trial near the threshold then goes back to about where that state became the lower. The energy that it still gains is added to the outward motion of the kicked atoms and their ligands. A trial ends once the leading atom has turned back, or has come clear, with whatever it carries, by 2.5 Å more than the covalent radii's sum and at least 4 Å, or by 0.8 Å less once it's over the whole slab and pulled by under 0.2 eV/Å. One that does neither in 1.6 ps or 700 steps, or that nears the slab's next image, counts as not leaving. One that is clear counts as leaving if it has energy to spare. That is its kinetic energy along the normal, less the binding that remains and the numerical drift of the total energy, of which a hot molecule, or one with atoms that weren't kicked, is charged only its rise's share. The binding comes from the slab and the fragment calculated apart, each neutral and as it stands. Kicks are tried until one that takes it off and one that doesn't lie within 6%. That assumes that a stronger kick never does less, which can fail where the atom runs into others or can take them with it. Where that seemed likely, a weaker kick was tried too.", "limits": "This is one site and one direction, and counts only the first flight. What leaves is taken to be neutral, and the electrons stay in their lowest state that was found. Their total spin is free to change, which a real flight may be too quick for, and would then cost more. There are no vibrations, which would spread the threshold, and no spin–orbit coupling, which would lower it for a heavy open-shell atom. It isn't the ion energy at which sputtering begins, since an ion passes on only part of its energy, and that has to be turned outwards.", "check_against_measurements": "Three thresholds in r²SCAN were checked against electron-beam damage. A threshold's largest part is the energy to free an atom, which was checked by 24 elements' cohesive energies, without zero-point or spin–orbit terms. In r²SCAN those are a mean of 0.36 eV (6%) off, and the differences between elements 0.51 eV (25%), of which 94% have the right sign. The three thresholds meet the marks that were set beforehand, but those differences miss theirs, of 20%, so a comparison between elemental solids is rough. Al's own cohesive energy is 3.61 eV, 6.5% over the measured one (Kittel, 2005). Its bonds to other elements weren't checked.", "slab": "Al₈₀Cl₂₄, over 127 Å². The slab was cut from the bulk crystal, with 5 atomic layers. The lowest 2 are held at the bulk's places. The modified layer is the lowest, in r²SCAN+rVV10 in our DFT code, of those that learned potentials proposed after 23,698 trial structures. A plasma leaves a layer that is less ordered, and often thicker. Its lattice is r²SCAN+rVV10's, from our DFT code. Its free atoms were relaxed in r²SCAN in VASP, to a largest force of 0.04 eV/Å.", "threshold_in_r²SCAN": {"eV": 2.29, "between_eV": [2.237, 2.353], "found": "as the middle of those two kicks, to within 2.5%", "the_Al_leaves_just_above_it_as": "AlCl₃"}, "the_kicked_atoms": {"about": "In r²SCAN, before the kick. Bonds are judged by distance, up to 1.25 times the covalent radii's sum, but none is counted between a compound's cations, and only one for an H on a non-metal. Bader's charges scatter by about 0.1 e between like atoms.", "kicked_mass_Da": 97.9, "depth_of_the_Al_under_the_highest_atom_Å": 1.3, "bonds_to_the_rest_Å": {"Al–Cl": [2.26, 2.27]}, "bonds_within_the_group_Å": {"Al–Cl": [2.06, 2.06]}, "Bader_charges_e": {"the_kicked_Al": 2.37, "the_whole_group": 0.82, "mean_of_the_atoms_that_hold_it": {"Cl": -0.83}}}, "frozen_removal_energy": {"about": "The energy to take the kicked atoms far away with every atom frozen, theirs and the slab's, as single points on the r²SCAN structure. The slab and the free atoms are each neutral, and each the lowest that a few starting spins led to. The other methods start from r²SCAN's electronic states, and only rVV10 has long-range dispersion. Nothing relaxes, so it's more than a desorption energy.", "eV": {"r²SCAN": 2.4, "r²SCAN+rVV10": 2.78, "PBEsol": 2.41, "RPBE": 1.44}, "the_methods": "agree that it costs energy", "spread_eV": 1.34, "spread_%_of_r²SCAN's": 55.9, "moments_in_r²SCAN_μB": {"free AlCl₂": 1, "the slab that is left": 0.0}}, "trials_in_r²SCAN": [{"kick_eV": 2.022, "outcome": "the Al turned back", "after_fs": 199, "steps_calculated": 53, "highest_rise_of_the_group's_centre_Å": 1.5, "drift_of_the_total_energy_%_of_the_kick": -2.7}, {"kick_eV": 2.237, "outcome": "the Al turned back", "after_fs": 214, "steps_calculated": 57, "highest_rise_of_the_group's_centre_Å": 1.65, "drift_of_the_total_energy_%_of_the_kick": -2.8}, {"kick_eV": 2.353, "outcome": "AlCl₃ leaves", "after_fs": 1040, "steps_calculated": 269, "highest_rise_of_the_group's_centre_Å": 4.2, "binding_that_remains_eV": 0.08, "spare_eV": 0.06, "drift_of_the_total_energy_%_of_the_kick": -10.9}, {"kick_eV": 2.475, "outcome": "AlCl₃ leaves", "after_fs": 631, "steps_calculated": 164, "highest_rise_of_the_group's_centre_Å": 4.53, "binding_that_remains_eV": 0.04, "spare_eV": 0.27, "drift_of_the_total_energy_%_of_the_kick": -6.2}, {"kick_eV": 3.663, "outcome": "AlCl₃ leaves", "after_fs": 308, "steps_calculated": 82, "highest_rise_of_the_group's_centre_Å": 5.0, "kinetic_energy_along_the_normal_eV": 1.28, "binding_that_remains_eV": 0.05, "spare_eV": 1.24, "drift_of_the_total_energy_%_of_the_kick": -0.9}], "the_slowest_flight_that_left": {"about": "In r²SCAN, after the kick of 2.353 eV. The rise, the kinetic energy and the pull are along the normal, for the centre of mass of the kicked atoms with any ligands that hung on them, less any that have broken away. Their moment is that within the PAW spheres, which hold only part of it.", "columns": ["fs", "rise_Å", "kinetic_energy_eV", "the_cell's_potential_energy_eV", "pull_back_eV_per_Å", "moment_μB"], "rows": [[27.34, 0.56, 1.71, 0.49, 1.72, 0.0], [58.51, 1.04, 0.86, 0.9, 1.59, 0.0], [105.25, 1.52, 0.32, 1.32, 0.99, 0.0], [362.38, 2.01, 0.03, 1.48, -0.96, 0.0], [557.17, 2.5, 0.06, 1.06, 0.06, 0.0], [716.89, 3.01, 0.06, 0.67, -0.51, 0.0], [845.45, 3.51, 0.08, 0.56, 0.17, 0.0], [977.91, 4.0, 0.05, 0.6, 0.05, 0.0]], "hardest_pull_eV_per_Å": 1.83, "at_a_rise_of_Å": 0.76, "as_AlCl₃_comes_clear": {"angle_from_the_normal_deg": 45, "kinetic_energy_of_its_rotation_and_vibration_eV": 0.08, "kinetic_energy_of_the_slab_eV": 1.2, "largest_move_of_an_atom_of_the_slab_Å": 2.51}}, "tests_of_the_method": {"The frozen removal energy in r²SCAN on a Γ-centred 3×3 mesh": {"eV": 2.41, "difference_eV": 0.01, "difference_%": 0.3}}, "structure": {"about": "In Å, with atoms counted from 0.", "cell": [[11.281, 0.0, 0.0], [0.0, 11.281, 0.0], [0.0, 0.0, 28.0]], "symbols": ["Al", "Al", "Al", "Al", "Al", "Al", "Al", "Al", "Al", "Al", "Al", "Al", "Al", "Al", "Al", "Al", "Al", "Al", "Al", "Al", "Al", "Al", "Al", "Al", "Al", "Al", "Al", "Al", "Al", "Al", "Al", "Al", "Al", "Al", "Al", "Al", "Al", "Al", "Al", "Al", "Al", "Cl", "Cl", "Cl", "Al", "Al", "Al", "Al", "Al", "Al", "Al", "Al", "Al", "Al", "Al", "Al", "Al", "Al", "Al", "Al", "Al", "Al", "Al", "Al", "Al", "Cl", "Cl", "Cl", "Al", "Al", "Al", "Al", "Al", "Al", "Al", "Al", "Al", "Al", "Al", "Cl", "Cl", "Cl", "Cl", "Cl", "Al", "Al", "Al", "Cl", "Cl", "Cl", "Al", "Al", "Al", "Cl", "Cl", "Cl", "Cl", "Cl", "Cl", "Cl", "Al", "Cl", "Cl", "Cl"], "positions": [[1.41, 1.41, 2.0], [1.41, 4.23, 2.0], [1.41, 7.051, 2.0], [1.41, 9.871, 2.0], [4.23, 1.41, 2.0], [4.23, 4.23, 2.0], [4.23, 7.051, 2.0], [4.23, 9.871, 2.0], [7.051, 1.41, 2.0], [7.051, 4.23, 2.0], [7.051, 7.051, 2.0], [7.051, 9.871, 2.0], [9.871, 1.41, 2.0], [9.871, 4.23, 2.0], [9.871, 7.051, 2.0], [9.871, 9.871, 2.0], [2.82, 2.82, 3.994], [2.82, 5.64, 3.994], [2.82, 8.461, 3.994], [2.82, 0.0, 3.994], [5.64, 2.82, 3.994], [5.64, 5.64, 3.994], [5.64, 8.461, 3.994], [5.64, 0.0, 3.994], [8.461, 2.82, 3.994], [8.461, 5.64, 3.994], [8.461, 8.461, 3.994], [8.461, 0.0, 3.994], [0.0, 2.82, 3.994], [0.0, 5.64, 3.994], [0.0, 8.461, 3.994], [0.0, 0.0, 3.994], [4.216, 4.226, 6.075], [4.239, 7.061, 6.056], [7.089, 4.227, 6.084], [7.022, 7.017, 6.085], [5.636, 5.56, 8.088], [5.655, 8.482, 8.057], [8.428, 5.659, 8.23], [8.477, 8.441, 8.033], [9.871, 5.968, 14.66], [9.815, 6.688, 12.507], [8.25, 6.614, 15.776], [11.774, 6.152, 15.44], [4.216, 9.867, 6.075], [4.239, 12.702, 6.056], [7.089, 9.867, 6.084], [7.022, 12.658, 6.085], [5.636, 11.2, 8.088], [5.654, 14.122, 8.057], [8.428, 11.299, 8.23], [8.477, 14.081, 8.033], [6.972, 18.357, 10.047], [9.822, 7.032, 6.085], [9.861, 9.862, 6.062], [12.716, 7.056, 6.053], [12.659, 9.859, 6.054], [11.272, 8.381, 8.061], [11.237, 11.309, 8.032], [14.08, 8.506, 8.115], [14.098, 11.307, 7.976], [15.607, 8.842, 14.713], [15.782, 11.705, 12.095], [15.465, 7.043, 9.792], [12.668, 15.668, 9.83], [15.517, 9.479, 12.531], [14.078, 9.334, 16.011], [17.53, 9.305, 15.306], [9.822, 12.673, 6.085], [9.861, 15.502, 6.062], [12.716, 12.696, 6.053], [12.659, 15.499, 6.054], [11.272, 14.022, 8.061], [11.237, 16.949, 8.032], [14.08, 14.147, 8.115], [14.098, 16.947, 7.976], [15.607, 14.482, 14.713], [15.782, 17.346, 12.095], [15.464, 12.684, 9.792], [17.982, 17.326, 12.285], [14.078, 14.973, 16.011], [15.24, 12.31, 14.221], [15.517, 15.12, 12.531], [17.53, 14.946, 15.305], [10.545, 8.855, 12.24], [9.908, 4.12, 9.902], [6.972, 12.718, 10.047], [7.471, 14.499, 11.244], [12.464, 8.589, 13.059], [9.368, 3.877, 14.088], [9.87, 11.609, 14.66], [10.545, 14.495, 12.239], [9.908, 9.76, 9.902], [7.472, 20.139, 11.244], [12.464, 14.23, 13.057], [9.814, 12.329, 12.506], [8.249, 12.255, 15.775], [11.773, 11.794, 15.439], [9.367, 9.518, 14.087], [17.982, 11.685, 12.285], [12.668, 21.308, 9.829], [12.95, 22.657, 11.531], [15.241, 6.67, 14.222], [12.95, 17.018, 11.53]], "held_atoms": [0, 1, 2, 3, 4, 5, 6, 7, 8, 9, 10, 11, 12, 13, 14, 15, 16, 17, 18, 19, 20, 21, 22, 23, 24, 25, 26, 27, 28, 29, 30, 31], "kicked_atoms": [61, 66, 67], "direction_of_the_kick": [0, 0, 1], "moves_of_over_0.2_Å_by_the_end_of_the_trial_at_2.353_eV": {"Al 39": [-0.06, -0.1, 0.2], "Al 40": [1.7, 0.55, -0.21], "Cl 41": [0.26, 0.25, 0.21], "Cl 42": [2.43, 0.28, 0.54], "Cl 43": [1.78, -0.36, -0.96], "Al 52": [0.01, -0.33, -0.02], "Al 61": [-1.6, 1.62, 4.35], "Al 62": [0.0, -0.15, -0.14], "Al 63": [0.05, -0.34, 0.31], "Al 64": [0.23, -0.35, 0.03], "Cl 65": [-0.14, 0.0, -0.61], "Cl 66": [-1.94, 0.23, 2.95], "Cl 67": [-2.95, 2.38, 5.34], "Al 73": [0.14, -0.11, 0.13], "Al 74": [0.0, -0.15, -0.17], "Al 75": [0.04, -0.2, -0.06], "Al 76": [0.62, -0.31, 0.01], "Al 77": [0.94, -0.09, 0.28], "Cl 79": [-0.98, 0.87, 1.99], "Cl 80": [0.95, -0.24, 0.31], "Cl 81": [0.41, -0.23, -0.06], "Cl 82": [0.1, 0.06, 0.33], "Cl 83": [0.75, -0.65, -0.33], "Al 84": [0.23, 0.26, 0.27], "Al 86": [-0.07, -0.1, -0.21], "Cl 87": [-0.06, 1.77, 0.62], "Cl 88": [0.05, 0.08, 0.71], "Cl 89": [1.36, 0.23, 0.15], "Al 90": [0.19, 0.14, 0.37], "Cl 93": [-0.12, -0.72, 0.42], "Cl 94": [0.32, -0.25, -1.16], "Cl 95": [-0.22, 0.35, 0.51], "Cl 96": [0.65, -0.16, 0.93], "Cl 97": [0.35, 0.04, -0.23], "Cl 98": [0.04, 0.23, 0.21], "Cl 99": [0.12, 0.26, -0.29], "Cl 101": [-0.36, -0.43, 0.12], "Cl 102": [0.23, 3.19, 3.5], "Cl 103": [0.41, -0.04, -0.22]}}, "run_times": ["r²SCAN relaxation in VASP (104 atoms): 1,841 s on 32 vCPUs (Intel Xeon).", "single point in VASP (r²SCAN), 7 runs (100 to 104 atoms): 345 to 1,851 s each on 32 vCPUs (AMD EPYC, Intel Xeon).", "single points of a free atom or molecule in VASP, in several spin states (r²SCAN), 4 runs (3 to 4 atoms): 41 to 53 s each on 16 vCPUs (AMD EPYC, Intel Xeon).", "a leg of a r²SCAN trajectory in VASP, 13 runs (104 atoms): 968 to 9,077 s each on 32 vCPUs (AMD EPYC, Intel Xeon).", "single points in VASP (r²SCAN, r²SCAN+rVV10, PBEsol, RPBE), 2 runs (101 to 104 atoms): 548 to 606 s each on 32 vCPUs (AMD EPYC).", "single points of a free atom or molecule in VASP, in several spin states (r²SCAN, r²SCAN+rVV10, PBEsol, RPBE) (3 atoms): 71 s on 16 vCPUs (Intel Xeon).", "r²SCAN single point in VASP, with Bader's charges by critic2 (104 atoms): 571 s on 32 vCPUs (Intel Xeon)."]}